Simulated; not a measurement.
{"formula": "Ga4GeSb2Te", "space_group": "I-42m", "property": "electric field gradients and quadrupole couplings", "method": {"name": "r²SCAN+rVV10", "program": "dft", "known_error": "In our tests on 74 crystals, 83 quadrupole couplings of various elements lay typically 10% from the measured ones, and within 25% four times in five, though small ones can be far off."}, "notes": ["The gradients are for atoms at rest. Vzz is the tensor's principal value of largest size. A coupling is the size of eQVzz/h, for the isotope's tabulated quadrupole moment Q (Stone, IAEA, INDC(NDS)-0833, 2021).", "Spin–orbit coupling is left out, which can move the gradients at and beside Sb and Te. In our tests it moved some heavy elements' by next to nothing, and Bi's in Bi₂Se₃ by over half.", "The remaining notes are on the crystal's structure and ground state.", "The ground state's two gaps alone don't show whether spin–orbit coupling has inverted the bands.", "Without spin–orbit coupling, a narrow gap in r²SCAN+rVV10 of a compound of Sb, Te, Hg or Tl can be too wide as well as too narrow.", "With spin–orbit coupling a gap in r²SCAN+rVV10 is usually too narrow, unless the bands are inverted, so it needn't be nearer the real one than the gap without."], "values": {"sites": {"Ga": {"Vzz_1e21_V_per_m2": 9.25, "asymmetry": 0.69, "isotope": "69Ga", "quadrupole_coupling_size_MHz": 38.2, "highest_NQR_line_MHz": 20.6}, "Ge": {"Vzz_1e21_V_per_m2": -1.14, "asymmetry": 0.0, "isotope": "73Ge", "quadrupole_coupling_size_MHz": 5.42, "highest_NQR_line_MHz": 0.903}, "Sb": {"Vzz_1e21_V_per_m2": 1.35, "asymmetry": 0.0, "Vzz_axis": "along c", "isotope": "121Sb", "quadrupole_coupling_size_MHz": 17.7, "highest_NQR_line_MHz": 5.32}, "Te": {"Vzz_1e21_V_per_m2": -3.86, "asymmetry": 0.0}}}, "structure": {"cell": {"a": 6.023, "c": 12.047}, "sites": [["Ga", "8i", 0.228, 0.228, 0.1222], ["Ge", "2a", 0, 0, 0], ["Sb", "4d", 0, 0.5, 0.25], ["Te", "2b", 0, 0, 0.5]], "relaxed_in": "r²SCAN+rVV10", "starting_structure": "a calculated one, made by putting other elements into a structure from the Materials Project or the Crystallography Open Database and relaxing it with the learned potential PET-OMat"}, "ground_state": {"method": "r²SCAN+rVV10", "program": "dft", "energy_above_hull_meV_per_atom": 5, "magnetic_order": "none"}, "notes_on_the_results": {"notes": ["By Löwdin's projections, Sb's p orbital along the axis of Vzz holds 1.12 electrons, and the two across it 1.13 each on average. These counts move charge from anions to cations, so they compare only between sites with like neighbours, and to about 0.03 electron. So small an imbalance says little about the gradient."]}, "run_times": {"this_property": ["r²SCAN+rVV10 single point with electric field gradients (8 atoms, 200 k-points): 46 s on 4 vCPUs (Intel Xeon).", "r²SCAN+rVV10 single point (8 atoms, 200 k-points): 54 s on 4 vCPUs (Intel Xeon).", "Together these used 6.7 vCPU-minutes."]}}